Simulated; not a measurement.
{"formula": "TlPbPS4", "space_group": "Pnma", "property": "effective masses", "method": {"name": "r²SCAN+rVV10 without spin–orbit coupling or phonons, as the bare bands' conductivity masses, averaged over each edge's carriers at 300 K", "program": "The DFT code and BoltzTraP2 26.3.1", "known_error": "Without spin–orbit coupling, masses in compounds of Tl, Pb, Bi, Po or At can be far off, and in our tests on two lead chalcogenides were about four times the measured ones or more."}, "notes": ["A carrier's mass is the harmonic mean over directions.", "The distance to the next band is the least at one k-point, among the states within 0.1 eV of the edge.", "Spin–orbit coupling on its heavy atoms can change the masses markedly.", "Coordinates of k are in the reciprocal axes of the conventional cell.", "The remaining notes are on the crystal's structure and ground state.", "The gap in r²SCAN+rVV10 is typically 20 to 30% too narrow, by our tests.", "With spin–orbit coupling a gap in r²SCAN+rVV10 is usually too narrow, so it needn't be nearer the real one than the gap without."], "values": {"electron_mass_mₑ": 0.54, "electron_masses_by_direction_mₑ": {"along c": 0.5, "along b": 0.53, "along a": 0.6}, "electron_density_of_states_mass_mₑ": 0.52, "effective_density_of_conduction_states_at_300_K_per_cm3": 9.4e+18, "conduction_bottom_at": "Γ", "distance_to_the_next_conduction_band_eV": 0.06, "hole_mass_mₑ": 1.5, "hole_masses_by_direction_mₑ": {"along a": 1.3, "along b": 1.6, "along c": 1.8}, "hole_density_of_states_mass_mₑ": 3.9, "effective_density_of_valence_states_at_300_K_per_cm3": 2e+20, "valence_top_at": "near k = (0, 0.09, 0)", "distance_to_the_next_valence_band_eV": 0.0}, "structure": {"cell": {"a": 12.284, "b": 6.571, "c": 8.663}, "sites": [["Tl", "4c", 0.1063, 0.25, 0.1263], ["Pb", "4c", 0.1313, 0.25, 0.6066], ["P", "4c", 0.3468, 0.25, 0.8738], ["S", "4c", 0.432, 0.25, 0.0776], ["S", "4c", 0.4489, 0.25, 0.6873], ["S", "8d", 0.2469, 0.0014, 0.8641]], "relaxed_in": "r²SCAN+rVV10", "starting_structure": "a measured one from the Crystallography Open Database"}, "ground_state": {"method": "r²SCAN+rVV10", "program": "dft", "energy_above_hull_meV_per_atom": 0, "magnetic_order": "none"}, "run_times": {"this_property": ["r²SCAN+rVV10 single point with band energies, 6 runs (28 atoms, 18 k-points): from 14 s (bands at 24 k-points) to 89 s (bands at 320 k-points) on 16 vCPUs (AMD EPYC), summing to 5.5 min.", "r²SCAN+rVV10 single point with band energies (28 atoms, 18 k-points, bands at 1 k-point): 18 s on 4 vCPUs (AMD EPYC).", "BoltzTraP2, band interpolation and Boltzmann transport (28 atoms, 13 bands, 640 irreducible k-points): 11 s on 4 vCPUs (AMD EPYC).", "Together these used 90 vCPU-minutes."]}}